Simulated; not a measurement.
{"formula": "LaNi2GeSb", "space_group": "P4/nmm", "property": "band gap", "method": {"name": "HSE06, without phonons or spin–orbit coupling, but for the values that name the coupling", "program": "dft", "known_error": "In our tests HSE06 closed several narrow gaps, of up to 0.3 eV, and an optical one of 0.75 eV. A zero can also be false where the real crystal has a lower symmetry."}, "values": {"band_gap_eV": 0.0, "band_gap_with_spin_orbit_eV": 0.0}, "structure": {"origin_choice": 2, "cell": {"a": 4.315, "c": 9.975}, "sites": [["La", "2c", 0.25, 0.25, 0.2612], ["Ni", "2a", 0.75, 0.25, 0], ["Ni", "2c", 0.25, 0.25, 0.6084], ["Ge", "2b", 0.75, 0.25, 0.5], ["Sb", "2c", 0.25, 0.25, 0.8662]], "relaxed_in": "r²SCAN", "starting_structure": "a calculated one from the Open Quantum Materials Database"}, "ground_state": {"method": "r²SCAN", "program": "dft", "energy_above_hull_meV_per_atom": 8, "band_gap_eV": 0.0, "band_gap_with_spin_orbit_eV": 0.0, "magnetic_order": "none"}, "notes_on_the_results": {"notes": ["When HSE06 is made self-consistent with spin–orbit coupling, there is still no gap."]}, "run_times": {"this_property": ["HSE06 single point with band energies (10 atoms, 147 k-points, bands at 10 k-points): 42 s on 16 vCPUs (AMD EPYC).", "r²SCAN+SOC single point with band energies (10 atoms, 144 k-points, with a search for the band edges over many further k-points): 29 s on 16 vCPUs (AMD EPYC).", "HSE06+SOC single point with band energies (10 atoms, 147 k-points, bands at 4 k-points): 4.3 min on 32 vCPUs (AMD EPYC).", "Together these used 2.6 vCPU-hours."]}}